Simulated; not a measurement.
{"formula": "ScRh4ZnGa2", "space_group": "P4/mmm", "property": "Bader charges", "method": {"name": "r²SCAN, with Bader's analysis of the density", "program": "our DFT code", "known_error": "In our tests on over 100 crystals, our DFT code's and VASP's mean charges of an element differed by 0.01 e in the median, and by about 0.3 e at most, in perchlorates, where our DFT code's match a calculation with all the electrons."}, "notes": ["Sites are numbered by element in the order of the structure's list, and are given only where an element's atoms differ by 0.05 e or more.", "A Bader charge is not an oxidation state: in a salt it's usually smaller, and in an alloy it also counts how the atoms share the space.", "Our own script averages the atoms' charges, and gives any maximum of the density on a bond between two like atoms of a non-metal or metalloid to those atoms.", "Electrons between the atoms, as in an electride, count as an atom's unless the density has a maximum there."], "structure": {"cell": {"a": 4.289, "c": 6.102}, "sites": [["Sc", "1a", 0, 0, 0], ["Rh", "4i", 0, 0.5, 0.2595], ["Zn", "1d", 0.5, 0.5, 0.5], ["Ga", "1b", 0, 0, 0.5], ["Ga", "1c", 0.5, 0.5, 0]], "relaxed_in": "r²SCAN", "starting_structure": "a calculated one from the Open Quantum Materials Database"}, "values": {"mean_charges_e": {"Sc": 1.58, "Rh": -0.75, "Zn": 0.47, "Ga": 0.48}, "charges_of_unlike_sites_e": {"Ga1": 0.54, "Ga2": 0.41}, "mean_basin_volumes_Å3": {"Sc": 9.1, "Rh": 17.2, "Zn": 10.5, "Ga": 11.9}}, "ground_state": {"method": "r²SCAN", "program": "our DFT code", "energy_above_hull_meV_per_atom": 0, "magnetic_order": "none"}, "run_times": {"this_property": ["Our DFT code, r²SCAN single point with Bader charges (8 atoms, 768 k-points): 22 s on 4 vCPUs (AMD EPYC)."]}}